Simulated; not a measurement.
{"formula": "Zr9Pt11", "space_group": "I4/m", "property": "electric field gradients and quadrupole couplings", "method": {"name": "r²SCAN", "program": "dft", "known_error": "These runs use's own PAW data, which differ from the ground state's."}, "notes": ["The gradients are for atoms at rest. Vzz is the tensor's principal value of largest size. A coupling is the size of eQVzz/h, for the isotope's tabulated quadrupole moment Q (Stone, IAEA, INDC(NDS)-0833, 2021). A site's number counts its element's sites in the structure's order.", "Spin–orbit coupling is left out, which can move the gradients at and beside Pt. In our tests it moved some heavy elements' by next to nothing, and Bi's in Bi₂Se₃ by over half."], "caution": "Some of these results are doubtful; see the notes after them.", "structure": {"cell": {"a": 10.432, "c": 6.812}, "sites": [["Zr", "2a", 0, 0, 0], ["Zr", "8h", 0.0951, 0.3076, 0], ["Zr", "8h", 0.2492, 0.5819, 0], ["Pt", "2b", 0, 0, 0.5], ["Pt", "4d", 0, 0.5, 0.25], ["Pt", "16i", 0.115, 0.7708, 0.2086]], "relaxed_in": "r²SCAN", "starting_structure": "a calculated one from the Materials Project"}, "values": {"sites": {"Zr1": {"Vzz_1e21_V_per_m2": 5.2, "asymmetry": 0.0, "isotope": "91Zr", "quadrupole_coupling_size_MHz": 22.1, "highest_NQR_line_MHz": 6.64}, "Zr2": {"Vzz_1e21_V_per_m2": 1.39, "asymmetry": 0.15, "isotope": "91Zr", "quadrupole_coupling_size_MHz": 5.91, "highest_NQR_line_MHz": 1.77}, "Zr3": {"Vzz_1e21_V_per_m2": -4.54, "asymmetry": 0.8, "isotope": "91Zr", "quadrupole_coupling_size_MHz": 19.3, "highest_NQR_line_MHz": 5.28}, "Pt1": {"Vzz_1e21_V_per_m2": -17.8, "asymmetry": 0.0, "Vzz_axis": "along c"}, "Pt2": {"Vzz_1e21_V_per_m2": 10.7, "asymmetry": 0.0, "Vzz_axis": "along c"}, "Pt3": {"Vzz_1e21_V_per_m2": 17.1, "asymmetry": 0.87, "Vzz_axis": "towards a neighbouring Zr"}}}, "ground_state": {"method": "r²SCAN", "program": "dft", "energy_above_hull_meV_per_atom": 98, "magnetic_order": "none"}, "notes_on_the_results": {"notes": ["By Löwdin's projections in the DFT code, Pt1's d orbitals hold 8.99 electrons, and dxy + dx²−y² − (dxz + dyz)/2 − dz² is −0.08, with z along the axis of Vzz; Pt2's d orbitals hold 8.96 electrons, and dxy + dx²−y² − (dxz + dyz)/2 − dz² is −0.04, with z along the axis of Vzz; Pt3's d orbitals hold 8.92 electrons, and dxy + dx²−y² − (dxz + dyz)/2 − dz² is −0.03, with z along the axis of Vzz. These counts move charge from anions to cations, so they compare only between sites with like neighbours, and to about 0.03 electron. A positive imbalance makes Vzz more positive, but uneven p orbitals, which aren't counted, often outweigh it.", "The gradient at Pt1, Pt2 and Pt3 is what is left of large parts that cancel.", "At Zr1, Zr2 and Zr3, a coarser mesh of k-points may change the gradient by up to a quarter, or by 0.04 × 10²¹ V/m² where it is small.", "We haven't compared a gradient at Pt1, Pt2 and Pt3 with measurement, so the known error doesn't cover it.", "Where the asymmetry is near 1, Vzz's sign and axis say little."]}, "run_times": {"this_property": ["r²SCAN single point with electric field gradients (20 atoms, 500 k-points): 3.8 min on 4 vCPUs (Intel Xeon).", "r²SCAN single point with electric field gradients on a coarser k-mesh as a check (20 atoms, 256 k-points): 2.2 min on 4 vCPUs (Intel Xeon).", "r²SCAN single point (20 atoms, 256 k-points): 29 s on 16 vCPUs (AMD EPYC).", "Together these used 32 vCPU-minutes."]}}